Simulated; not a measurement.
{"formula": "AgTeF5", "space_group": "Pnma", "property": "relaxed structure and formation energy", "method": {"name": "r²SCAN+rVV10", "program": "our DFT code", "known_error": "On layered crystals in our tests, it missed measured formation enthalpies by 0.08 eV per atom and volumes by 1.9% on average; but in 131 F-rich crystals, r²SCAN+rVV10, mostly without a U, made every volume smaller than the measured one, by 6% on average. Its competing phases and elements may have used any of our builds. Put on one zero, their energies agreed within 0.13 meV per atom in nine of ten, but about one magnetic run in fifty ended in another state."}, "notes": ["A learned potential took the relaxation's first steps, and DFT finished it. No distortion of lower symmetry was looked for, except any that an order of spins or orbitals brings, so the crystal may be unstable against one.", "The values with spin–orbit coupling rest on a further run, with no atom moved. All the others leave it out. In our tests on six compounds, our DFT code and VASP differed by 0.01 eV per atom on average in the coupling's effect on the formation energy.", "The hull is built from a list of measured and predicted phases of these elements, in the same method. Most of those were relaxed by a learned potential and then loosely by DFT, which in a few left the potential's cell as it was.", "In our tests the cohesive energies of 22 transition metals missed by 0.4 eV per atom on average, and a compound carries its elements' errors in proportion.", "A label such as F1 counts that element's sites, in the structure's order.", "The formation energy is relative to fcc Ag, trigonal Te and F₂ molecules.", "Our list of phases has no other structure of this formula, so none was compared.", "r²SCAN+rVV10 puts Cu's and Ag's filled d levels too high, so such a compound's gap is typically 1 to 2 eV too narrow, and can close.", "With spin–orbit coupling a gap in r²SCAN+rVV10 is usually too narrow, so it needn't be nearer the real one than the gap without."], "caution": "Some of these results are doubtful; see the notes after them.", "values": {"formation_energy_eV_per_atom": -1.992, "energy_above_hull_meV_per_atom": 0, "cohesive_energy_eV_per_atom": 3.44, "band_gap_eV": 3.8, "gap_is_direct": true, "least_direct_gap_eV": 3.8, "density_g_per_cm3": 5.52, "volume_Å3_per_atom": 14.21, "magnetic_order": "none", "formation_energy_with_spin_orbit_eV_per_atom": -1.98, "band_gap_with_spin_orbit_eV": 3.63, "least_direct_gap_with_spin_orbit_eV": 3.63, "dimensions_of_bonding": 2, "is_polar": false, "nearest_neighbours_Å": {"Te–F": 1.92, "Ag–F": 2.49}, "neighbours": {"Ag": "11 F at 2.49 to 2.85 Å [1 more F at 3.40 Å]", "Te": "5 F (1 at 1.92, 2 at 1.97 and 2 at 2.01 Å)", "F1": "1 Te at 1.92 Å and 3 Ag (1 at 2.64 and 2 at 2.85 Å)", "F2": "1 Te at 2.01 Å and 3 Ag (1 at 2.49, 1 at 2.70 and 1 at 2.71 Å)", "F3": "1 Te at 1.97 Å and 1 Ag at 2.63 Å (Te–F–Ag 102°)"}, "shortest_distances_of_other_pairs_Å": {"Ag–Ag": 3.97}, "lowest_mixture_of_other_formulas": [{"formula": "Ag7Te6F31", "space_group": "P1", "share_of_atoms": 0.786, "formation_energy_eV_per_atom": -1.95, "structure_is_by_analogy": true}, {"formula": "AgTe2F9", "space_group": "P-1", "share_of_atoms": 0.214, "formation_energy_eV_per_atom": -2.109, "structure_is_by_analogy": true}], "energy_above_that_mixture_meV_per_atom": -8}, "structure": {"cell": {"a": 16.26, "b": 5.665, "c": 4.32}, "sites": [["Ag", "4c", 0.0608, 0.25, 0.2275], ["Te", "4c", 0.3445, 0.25, 0.3553], ["F", "4c", 0.4329, 0.25, 0.6485], ["F", "8d", 0.0794, 0.4974, 0.6989], ["F", "8d", 0.1933, 0.5111, 0.1561]], "relaxed_in": "r²SCAN+rVV10", "before_relaxation": {"source": "a guess, made by putting other elements into another crystal's structure, and relaxing or resizing it with learned potentials", "space_group": "Pnma", "cell": {"a": 16.504, "b": 5.699, "c": 4.417}, "sites": [["Ag", "4c", 0.0596, 0.25, 0.2209], ["Te", "4c", 0.3452, 0.25, 0.3453], ["F", "4c", 0.4354, 0.25, 0.6234], ["F", "8d", 0.081, 0.5005, 0.6776], ["F", "8d", 0.1904, 0.5125, 0.1445]]}}, "notes_on_the_results": {"notes": ["Through its 11 F, Ag shares faces with 2 Ag and 3 Te, edges with 4 Ag, and corners with 2 Ag and 2 Te. Through its 5 F, Te shares faces with 3 Ag, and corners with 2 Ag.", "The strongest bonds, judged by their lengths, form layers, and the shortest contact between those is F–F at 2.84 Å.", "No moments survive from a start with parallel spins.", "The band gap is direct, at Γ.", "Its band edges weren't searched for again with spin–orbit coupling, so its gap with that may be too wide."]}, "run_times": {"relaxation_and_ground_state": ["The learned potential PET-MAD, first guess at the structure, which DFT may not use (28 atoms): 15 s on 4 vCPUs (AMD EPYC).", "Our DFT code, r²SCAN+rVV10 single point (28 atoms, 24 k-points, spin-polarised): 11 s on 16 vCPUs (AMD EPYC).", "Our DFT code, r²SCAN+rVV10 single point (28 atoms, 16 k-points): 15 s on 4 vCPUs (AMD EPYC).", "Our DFT code, r²SCAN+rVV10 relaxation, 2 runs (28 atoms): 13 s (112 k-points, 2 steps) and 20 s (24 k-points, 12 steps) on 16 vCPUs (AMD EPYC).", "Our DFT code, r²SCAN+rVV10 single point with band energies (28 atoms, 24 k-points, bands at 57 k-points): 17 s on 16 vCPUs (AMD EPYC).", "Our DFT code, r²SCAN+rVV10 single point with band energies (28 atoms, 24 k-points, bands at 4 k-points): 20 s on 4 vCPUs (AMD EPYC).", "Our DFT code, r²SCAN+rVV10+SOC single point with band energies (28 atoms, 16 k-points, bands at 13 k-points): 29 s on 16 vCPUs (AMD EPYC).", "Together these used 27 vCPU-minutes."]}}